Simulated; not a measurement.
{"formula": "ScPd2", "space_group": "Pnma", "property": "plasma frequency and Fermi velocity", "method": {"name": "r²SCAN", "program": "The DFT code and BoltzTraP2 26.3.1", "known_error": "In our tests on 28 metals, its plasma frequencies missed the measured ones by 13% in the median and were mostly too high, most of all in the magnets Fe and FeSn, at 1.7 and 2.6 times the measured."}, "notes": ["BoltzTraP2 interpolated the bands from 3304 irreducible k-points. The sums over the Fermi surface are at 300 K, without spin–orbit coupling. The plasma frequency is Drude's, unscreened. All electrons are taken to have one mean free path λ, which isn't calculated. Correlations that make electrons heavier are left out."], "structure": {"cell": {"a": 5.571, "b": 4.131, "c": 8.535}, "sites": [["Sc", "4c", 0.1642, 0.25, 0.109], ["Pd", "4c", 0.0912, 0.25, 0.766], ["Pd", "4c", 0.1511, 0.25, 0.4298]], "relaxed_in": "r²SCAN", "starting_structure": "a calculated one from the Alexandria database"}, "values": {"plasma_frequency_eV": 3.76, "rms_fermi_velocity_1e5_m_per_s": 4.64, "resistivity_times_mean_free_path_1e-16_ohm_m2": 17.2, "lowest_plasma_frequency_eV": 3.69, "highest_plasma_frequency_eV": 3.81, "resistivity_times_mean_free_path_along_best_axis_1e-16_ohm_m2": 16.7, "resistivity_times_mean_free_path_along_worst_axis_1e-16_ohm_m2": 18.0}, "ground_state": {"method": "r²SCAN", "program": "dft", "energy_above_hull_meV_per_atom": 1, "magnetic_order": "none"}, "notes_on_the_results": {"notes": ["The plasma frequency is 3.81 eV along b, 3.78 along c and 3.69 along a, with a root mean square of 3.76. On their own k-mesh, these sums have 0.41 states per eV and atom at the Fermi level.", "The resistivity times λ is 16.7 × 10⁻¹⁶ Ω m² along c, 16.9 along b and 18.0 along a, with a harmonic mean of 17.2."]}, "run_times": {"this_property": ["r²SCAN single point with band energies, 13 runs (12 atoms, 240 k-points): from 12 s (bands at 80 k-points) to 32 s (bands at 826 k-points) on 16 vCPUs (AMD EPYC), summing to 5.3 min.", "BoltzTraP2, band interpolation and Boltzmann transport, 4 runs (12 atoms, 4 bands): from 4 s (80 irreducible k-points) to 12 s (1,224 irreducible k-points) on 4 vCPUs (AMD EPYC), summing to 27 s.", "BoltzTraP2, band interpolation and Boltzmann transport (12 atoms, 4 bands, 3,304 irreducible k-points): 61 s on 32 vCPUs (AMD EPYC).", "Together these used 2.0 vCPU-hours."]}}